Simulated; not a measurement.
{"formula": "K2CuCr2O8·2H2O", "space_group": "P-1", "property": "effective masses", "method": {"name": "r²SCAN without spin–orbit coupling or phonons, as the bare bands' conductivity masses, averaged over each edge's carriers at 300 K", "program": "The DFT code and BoltzTraP2 26.3.1"}, "notes": ["A carrier's mass is the harmonic mean over directions.", "The distance to the next band is the least at one k-point, among the states within 0.1 eV of the edge.", "The moments are held in their order, which a real crystal may have lost at 300 K. Another order, even of nearly the same energy, can halve or double a heavy mass.", "Values are capped at 50 mₑ. A heavier mass is only rough, and the interpolation's noise can make it far too light.", "The remaining notes are on the crystal's structure and ground state.", "r²SCAN can choose the wrong magnetic order, or give one to a crystal that really has none."], "caution": "Some of these results are doubtful; see the notes after them.", "values": {"electron_mass_mₑ": "over 50", "electron_masses_by_direction_mₑ": {"at 2° from a": "over 50", "at 7° from c": "over 50", "at 2° from the normal to the ac plane": "over 50"}, "electron_density_of_states_mass_mₑ": 20, "effective_density_of_conduction_states_at_300_K_per_cm3": 2.3e+21, "distance_to_the_next_conduction_band_of_its_spin_eV": 0.8, "hole_mass_mₑ": "over 50", "hole_masses_by_direction_mₑ": {"at 5° from [101]": "over 50", "at 10° from [10−1]": "over 50", "at 3° from the normal to the ac plane": "over 50"}, "hole_density_of_states_mass_mₑ": 22, "effective_density_of_valence_states_at_300_K_per_cm3": 2.5e+21, "distance_to_the_next_valence_band_of_its_spin_eV": 0.34}, "structure": {"cell": {"a": 5.794, "b": 6.215, "c": 7.365, "alpha": 110.48, "beta": 95.42, "gamma": 107.99}, "sites": [["K", "2i", 0.3488, 0.6998, 0.2411], ["Cu", "1a", 0, 0, 0], ["Cr", "2i", 0.3062, 0.6605, 0.7646], ["O", "2i", 0.0598, 0.9865, 0.2642], ["O", "2i", 0.0879, 0.7119, 0.8913], ["O", "2i", 0.2134, 0.3608, 0.6277], ["O", "2i", 0.3489, 0.8147, 0.6271], ["O", "2i", 0.433, 0.2596, 0.0783], ["H", "2i", 0.068, 0.14, 0.7097], ["H", "2i", 0.106, 0.142, 0.3827]], "relaxed_in": "r²SCAN", "starting_structure": "a calculated one from the Open Quantum Materials Database"}, "ground_state": {"method": "r²SCAN", "program": "dft", "energy_above_hull_meV_per_atom": 0, "magnetic_order": "antiferromagnetic"}, "notes_on_the_results": {"notes": ["Electrons: 55 mₑ at 2° from a, 190 at 7° from c and 1300 at 2° from the normal to the ac plane, with a harmonic mean of 120. Their density-of-states mass, with all bands and valleys, is 20.2 mₑ. At the edge's own wavevector, the next band of its spin lies 0.96 eV higher. Among the states within 0.1 eV of the edge, that vertical distance falls to about 0.80 eV.", "Holes: 69 mₑ at 5° from [101], 460 at 10° from [10−1] and 1800 at 3° from the normal to the ac plane, with a harmonic mean of 180. Their density-of-states mass, with all bands and valleys, is 21.5 mₑ. At the edge's own wavevector, the next band of its spin lies 0.35 eV lower. Among the states within 0.1 eV of the edge, that vertical distance falls to about 0.34 eV.", "The gap of these bands, 1.53 eV, is well under HSE06's, 3.81, but HSE06 can overstate the gaps of such compounds, so either may be the nearer.", "The magnetic cell is twice as large as the crystal's primitive cell. That folds the bands, so the next band can be the same one, brought from another wavevector.", "The remaining notes are on the crystal's structure and ground state.", "Without a U, the gap in r²SCAN of a compound with moments on an open d shell can be several times too narrow."], "on_the_method": {"known_error": "We have no test on magnets or on bands as narrow as its electrons' and holes', whose masses depend strongly on the functional, and whose real carriers often hop as small polarons."}}, "run_times": {"this_property": ["r²SCAN single point with band energies, 4 runs (38 atoms, 105 k-points, spin-polarised): from 60 s (bands at 32 k-points) to 2.5 min (bands at 320 k-points) on 16 vCPUs (Intel Xeon), summing to 7.2 min.", "BoltzTraP2, band interpolation and Boltzmann transport (38 atoms, 6 bands, 71 irreducible k-points): 3 s on 4 vCPUs (AMD EPYC).", "Together these used 1.9 vCPU-hours."]}}